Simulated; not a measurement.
{"formula": "YSb", "space_group": "Fm-3m", "property": "surface energy and work function", "of": {"face": "(1 0 0)", "termination": "YSb, with YSb at 3.09 Å beneath it as cut"}, "method": {"name": "r²SCAN+rVV10 on a slab", "program": "dft", "known_error": "In our r²SCAN tests, work functions were 0.2 eV too low on average and up to 0.7 (37 faces of 16 crystals), and five elements' mean surface energies within 21% of measurement; compounds' are untested."}, "notes": ["The surface stress is rough: in our test on one face of a metal, it went from 0.8 to 1.9 N/m with the mesh and the thickness.", "The cut breaks 10.5 Y–Sb (3.09 Å) bonds per nm², for the two new faces together.", "The slab is bare and stoichiometric. A learned potential (PET-OMat) chose its cut and starting positions, from which r²SCAN+rVV10 relaxed it. A reconstruction may have been missed, and no other thickness was tried.", "The values leave out spin–orbit coupling."], "values": {"surface_energy_J_per_m2": 0.75, "work_function_eV": 4.12, "tensile_surface_stress_averaged_over_directions_N_per_m": 1.2, "outer_atoms_move_out_from_slab_middle_A": {"Sb": 0.11, "Y": -0.11}}, "structure": {"cell": {"a": 6.183}, "sites": [["Y", "4a", 0, 0, 0], ["Sb", "4b", 0.5, 0.5, 0.5]], "relaxed_in": "r²SCAN+rVV10", "starting_structure": "a measured one from the Crystallography Open Database", "slab": {"atoms": 10, "thickness_A": 15.5, "surface_cell": {"a": 4.37, "b": 4.37, "gamma": 90.0}}}, "ground_state": {"method": "r²SCAN+rVV10", "program": "dft", "energy_above_hull_meV_per_atom": 0, "magnetic_order": "none"}, "run_times": {"this_property": ["The learned potential PET-OMat, first guess at the structure, which DFT may not use (2 atoms): 6 s on 4 vCPUs (Intel Xeon).", "The learned potential PET-OMat, screening and relaxations of candidate slabs, 3 runs (at most 112 atoms): from 20 s (1 face) to 31 s (8 faces) on 16 vCPUs (AMD EPYC), summing to 73 s.", "r²SCAN+rVV10 relaxation in a fixed cell, 5 runs (cell with vacuum): from 9 s (10 atoms, 81 k-points, 4 steps) to 25 s (28 atoms, 30 k-points, 4 steps) on 16 vCPUs (AMD EPYC), summing to 86 s.", "r²SCAN+rVV10 single point, 5 runs: from 23 s (10 atoms, 169 k-points, cell with vacuum) to 56 s (4 atoms, 1,890 k-points) on 4 vCPUs (AMD EPYC), summing to 3.0 min.", "r²SCAN+rVV10 single point, 4 runs (cell with vacuum): from 16 s (14 atoms, 117 k-points) to 31 s (28 atoms, 63 k-points) on 16 vCPUs (AMD EPYC), summing to 93 s.", "Together these used 80 vCPU-minutes.", "These runs were for 5 cuts of its faces together."]}}